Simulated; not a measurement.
{"formula": "LiFeAlF6", "space_group": "P4_2nm", "property": "orbital make-up of the electronic states", "method": {"name": "r²SCAN+U (U = 2.5 eV on Fe), with Löwdin's projections of the states", "program": "our DFT code", "known_error": "In our tests on eleven compounds of Cr to Ni, VASP's U, which acts on other orbitals than our DFT code's, gave the d states 1 to 9 points more of the valence edge, in one made the lowest empty state another band's, and moved the d states' centre up by up to 0.4 eV and the anion's p down by up to 0.6 in the five where those were compared, while another choice of orbitals often changes a share by 10 to 60% of itself."}, "notes": ["Our DFT code projects the states on free atoms' orbitals, made orthogonal by Löwdin's method, and our own script averages over energy, so counts and shares are approximate.", "A shell's centre is the mean energy of the middle 80% of its filled states, over all its element's atoms, and its marks are the means around their 10% and 90% points. Its count includes its share of the bonds, so a formally empty shell has one too.", "What a shell has below the lowest energy that is counted, as in the 2s bands of N, O and F, is left out, so its count can be short.", "Energies are from the valence-band top, and states are counted down to −12 eV. A shell may have gaps between its marks, so its centre is a mean and needn't be a level. Weight in a distant band can pull a mark far out, and the centre too.", "The U lowers the filled states of the shell that it acts on and raises the empty ones, so these figures depend on its size.", "The shares of the highest filled and the lowest empty state are means over any states that are degenerate with them. Those within 0.3 eV can differ, since a flatter band nearby can outweigh that state.", "The rest of the states lies in shells that aren't named, such as most elements' outer s, or in no orbital, as between the atoms. Most metals' empty p shells aren't projected on, so their neighbours' counts and shares take in part of that weight.", "The remaining notes are on the crystal's structure and ground state.", "In our tests on five chlorides and bromides, the gap in r²SCAN with a U was up to 1.5 eV too narrow. We have tested no fluoride, whose gap may be several eV too narrow.", "r²SCAN+U can choose the wrong magnetic order, or give one to a crystal that really has none."], "caution": "The crystal's structure or ground state is in some doubt; see the notes after the results.", "structure": {"cell": {"a": 4.573, "c": 9.033}, "sites": [["Li", "2a", 0, 0, 0], ["Fe", "2a", 0, 0, 0.3276], ["Al", "2a", 0, 0, 0.6616], ["F", "4c", 0.1881, 0.1881, 0.8126], ["F", "4c", 0.1924, 0.1924, 0.5154], ["F", "4c", 0.2212, 0.2212, 0.1588]], "relaxed_in": "r²SCAN+U (U = 2.5 eV on Fe)", "starting_structure": "a calculated one from the Alexandria database"}, "values": {"filled_shells": {"Fe 3d": {"electrons_per_atom": 6.1, "centre_eV": -3.22, "lower_mark_eV": -6.6, "upper_mark_eV": -0.3}, "Al 3p": {"electrons_per_atom": 0.5, "centre_eV": -6.7, "lower_mark_eV": -7.4, "upper_mark_eV": -5.1}, "F 2p": {"electrons_per_atom": 5.7, "centre_eV": -5.38, "lower_mark_eV": -7.3, "upper_mark_eV": -3.8}}, "shares_within_0.3_eV_of_the_valence_band_top_percent": {"Fe 3d": 95, "F 2p": 5, "the rest": 1}, "shares_within_0.3_eV_of_the_conduction_band_bottom_percent": {"Fe 3d": 97, "F 2p": 3, "the rest": 1}, "shares_of_the_highest_filled_state_percent": {"Fe 3d": 95, "F 2p": 4, "the rest": 1}, "shares_of_the_lowest_empty_state_percent": {"Fe 3d": 97, "F 2p": 3, "the rest": 1}, "other_spins_edge_below_the_valence_band_top_eV": 1.86, "other_spins_edge_above_the_conduction_band_bottom_eV": 0.56, "top_and_bottom_have_opposite_spins": false}, "ground_state": {"method": "r²SCAN+U", "program": "our DFT code", "energy_above_hull_meV_per_atom": 0, "magnetic_order": "ferromagnetic", "kind_of_order_is_decided_in_this_method": false}, "notes_on_the_results": {"notes": ["The remaining notes are on the crystal's structure and ground state.", "The magnetic order is undecided, since the lowest states are too close to rank with confidence.", "The electrons with a U may settle in several states, and this is the lowest that a search found in this cell."]}, "run_times": {"this_property": ["Our DFT code, r²SCAN+U single point with density of states (18 atoms, 108 k-points, 864-point k-mesh for the density of states, spin-polarised): 49 s on 16 vCPUs (Intel Xeon)."]}}